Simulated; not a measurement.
{"formula": "GeO2", "space_group": "P4_2/mnm", "property": "relaxed structure and ground state", "method": {"name": "PBE", "program": "dft", "in_general": "The crystal is relaxed with density functional theory in a plane-wave PAW code, using PBE, a GGA functional, with spin. DFT starts from a learned potential's guess (PET-MAD or PET-OMat) where that lies near the starting structure, and from the starting structure too where the guess goes far. A few collinear magnetic orders are tried wherever a moment survives, and the relaxation keeps the starting symmetry unless such an order lowers it. All this is at 0 K, for perfectly ordered crystals, without zero-point energy, spin–orbit coupling, a Hubbard U or long-range dispersion forces."}, "values": {"volume_Å3_per_atom": 9.75, "density_g_per_cm3": 5.94, "formation_energy_eV_per_atom": -1.582, "band_gap_eV": 1.23, "least_direct_gap_eV": 1.23, "magnetic_order": "none"}, "structure": {"cell": {"a": 4.487, "c": 2.905}, "sites": [["Ge", "2a", 0, 0, 0], ["O", "4f", 0.3071, 0.3071, 0]], "relaxed_in": "PBE", "starting_structure": "a measured one from the Crystallography Open Database", "before_relaxation": {"space_group": "P4_2/mnm", "cell": {"a": 4.397, "c": 2.863}, "sites": [["Ge", "2a", 0, 0, 0], ["O", "4f", 0.3063, 0.3063, 0]]}}, "measured": ["Measured at an unlisted temperature: a = 4.397 Å and c = 2.863 Å (Haines et al., Physics and Chemistry of Minerals, 2000; COD 9006849). The relaxed volume is 5.7% larger. In the measured cell, the relaxed fractional coordinates put every atom within 0.01 Å of its measured place."], "notes_on_the_results": {"notes": ["Relaxed GeO₂: space group P4_2/mnm, 6 atoms in the primitive cell, 9.75 Å³ per atom, 5.94 g/cm³", "Neighbours: Ge has 6 O (4 at 1.90 and 2 at 1.95 Å) [GeO₆ octahedron, angles 80 to 100°]. O has 3 Ge (2 at 1.90 and 1 at 1.95 Å). The shortest Ge–Ge distance is 2.91 Å.", "Formation energy: −1.582 eV per atom, from Ge (space group Fd-3m) and O₂ molecules.", "Magnetism: no moments survive from a start with parallel spins.", "Band gap (PBE): 1.23 eV, direct, at Γ."]}, "run_times": {"this_calculation": ["PBE single point, 2 runs (6 atoms): 1 s (648 k-points) and 4 s (160 k-points, spin-polarised) on 4 vCPUs.", "PBE relaxation (6 atoms, 160 k-points, 7 steps): 7 s on 4 vCPUs (Intel Xeon).", "PBE single point with band energies, 2 runs (6 atoms, 144 k-points): 1 s (bands at 3 k-points) and 2 s (bands at 118 k-points) on 4 vCPUs (AMD EPYC).", "Together these used 60 vCPU-seconds."]}}